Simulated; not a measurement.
{"formula": "GdNi(SO4)(OH)3", "space_group": "Pnma", "property": "magnetic ordering temperature, exchange couplings and magnons", "method": {"name": "r²SCAN+U (U = 2.4 eV on Ni) fit to collinear orders' energies, with a classical Monte Carlo", "program": "The DFT code and UppASD 6.0.2", "known_error": "On oxides and fluorides with a U it was mostly too low, and came within a quarter of the measured ordering temperature for 7 of 9 in our first test but only 1 of 11 in a second, where it gave 0.1 to 2 times the measured one, and it was far too high for a ferromagnetic iodide."}, "notes": ["These values belong to the calculated collinear order, which may well not be the real one, and another order would have others.", "The couplings are from the energies of collinear orders, with the relaxed crystal held. 13 runs were made, in cells of up to 104 atoms. The k-meshes have 12 to 24 points.", "The Curie–Weiss temperature is much rougher than an ordering temperature, and can have the wrong sign where couplings compete.", "A coupling's neighbours are the number of such pairs that an atom of its first site has, on average.", "With a U the couplings and magnons may still be too strong. Classical spins order too low, which can hide that in the temperature.", "The remaining notes are on the crystal's structure and ground state.", "In our tests on oxides, the gap in r²SCAN with a U missed measured ones by 0.5 eV on average, and was about as often too wide as too narrow.", "r²SCAN+U can choose the wrong magnetic order, or give one to a crystal that really has none."], "caution": "Some of these results are doubtful; see the notes after them.", "values": {"neel_temperature_K": null, "mean_field_temperature_K": null, "curie_weiss_temperature_K": -5.1, "model_keeps_the_order": null, "magnon_bandwidth_meV": null, "mean_spins_with_what_they_induce_μB": {"Gd": 7.0, "Ni": 2.0}, "chief_couplings": [{"pair": "Gd–Ni", "distance_Å": 3.22, "neighbours": 2, "spins": "half opposed", "J_meV": -0.32}, {"pair": "Gd–Ni", "distance_Å": 4.06, "neighbours": 2, "spins": "half opposed", "J_meV": -0.13}, {"pair": "Ni–Ni", "distance_Å": 3.62, "neighbours": 2, "spins": "opposed", "J_meV": -3.44}, {"pair": "Gd–Gd", "distance_Å": 3.7, "neighbours": 2, "spins": "opposed", "J_meV": -0.18}]}, "structure": {"cell": {"a": 7.069, "b": 7.233, "c": 10.366}, "sites": [["Gd", "4c", 0.2413, 0.25, 0.197], ["Ni", "4a", 0, 0, 0], ["H", "4c", 0.2273, 0.25, 0.9246], ["H", "8d", 0.0225, 0.0514, 0.7638], ["S", "4c", 0.1221, 0.25, 0.5537], ["O", "4c", 0.0547, 0.25, 0.4173], ["O", "4c", 0.1252, 0.25, 0.9875], ["O", "4c", 0.4636, 0.25, 0.8548], ["O", "8d", 0.0457, 0.5638, 0.8094], ["O", "8d", 0.2378, 0.0818, 0.5753]], "relaxed_in": "r²SCAN+U (U = 2.4 eV on Ni)", "starting_structure": "a measured one from the Crystallography Open Database"}, "ground_state": {"method": "r²SCAN+U", "program": "dft", "energy_above_hull_meV_per_atom": 0, "magnetic_order": "antiferromagnetic", "kind_of_order_is_decided_in_this_method": false}, "notes_on_the_results": {"notes": ["They are fitted to E = −Σ J e·e over pairs of unit vectors, so a positive J favours parallel spins. There are 7 couplings, out to 6.3 Å, which take in those of longer bonds. Of the couplings, 3 are too small to tell from none, and taken as none. The fit misses the energies by 0.02 meV per spin, where those energies span 4.1 meV per spin.", "All of one atom's couplings add up to: Gd +0.36, Ni +6.89 meV. In such a sum each counts as positive where it favours this order. In the model, parallel spins lie 4.1 meV per spin above this order, with the structure held.", "Cooled in UppASD, the model ends in a spiral or canted state, under 0.01 meV per spin below this order. That gain is 0.1% of the cooled state's energy. In that state the Gd–Ni pairs at 3.22 Å that are parallel in this order have a mean cosine of −0.02, and the Gd–Ni pairs at 3.22 Å that are opposed in this order have a mean cosine of −0.03. The gain is under twice what the fit misses its own energies by, so it doesn't show which state is really lower.", "In a classical Monte Carlo (UppASD) it is disordered even at a twenty-fifth of the 27 K of mean field, so no ordering temperature or magnons are given.", "With the same couplings, quantum spins that all had one S would have mean-field and Curie–Weiss temperatures (S + 1)/S times as large as these classical ones. But the model's moments differ in size, and if the real spins do too, no such factor holds.", "The remaining notes are on the crystal's structure and ground state.", "The magnetic order is undecided, since the lowest states are too close to rank with confidence.", "In rougher runs, whose k-points may differ, another magnetic order lies only 1.9 meV per Gd or Ni atom above the one that is given, and has a gap in r²SCAN+U that is about 0.4 eV narrower."]}, "run_times": {"this_property": ["r²SCAN+U single point, 13 runs (spin-polarised): from 20 s (52 atoms, 24 k-points) to 57 s (104 atoms, 12 k-points) on 16 vCPUs (AMD EPYC), summing to 8.6 min.", "UppASD, classical Heisenberg Monte Carlo temperature scan with the model's ground state and spin waves (8 spins and 24 couplings per cell, supercells of some thousands of spins): 22 s on 16 vCPUs (AMD EPYC).", "Together these used 2.4 vCPU-hours."]}}